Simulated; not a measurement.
{"series": "Ions by the loss of OtBu from TiClₙ(OtBu), in the gas", "what_changes": "the number of Cl ligands, n", "about": "These values are gathered from the members' own records, and the series may have further members that aren't given here. A pair of members is compared in the methods that have both. The methods disagree on it if two put it in opposite orders, each by more than any stated margin, and it's otherwise too close to tell if one is within that margin. Signs are counted likewise. A percentage is null where the mean size is within the margin. Agreement between methods doesn't show that they're right.", "quantities": [{"quantity": "the threshold at 0 K of dissociative attachment, with the electron on what is lost, in eV", "methods_and_checks": ["A threshold is the least energy that an electron has to bring for the parts at rest, with no barrier or resonance calculated, and a negative one means that the step gives out energy. Single points in PySCF, in a triple-zeta basis with diffuse functions (quadruple zeta for CCSD(T)), on ωB97X-D3(BJ) structures, with a shared spin–orbit shift and, unless the value is vertical, zero-point energy. A member may never have been made. Each ion has the lowest form that any start reached. Other isomers weren't searched for, and may lie lower. Thresholds of attachment aren't checked against measurements."], "members": [{"member": "e⁻ + Ti(OtBu) → Ti + OtBu⁻", "note": "The methods disagree on the spin of Ti(OtBu): the quartet is lower in PBE0-D3(BJ) and r²SCAN-D4, by up to 0.25 eV. The relaxed Ti(OtBu) is taken as the doublet in every method. The methods disagree on the spin of Ti: the quintet is lower in r²SCAN-D4, by up to 0.37 eV. The relaxed Ti is taken as the triplet in every method. Its own record has more doubts.", "ωB97M-V": 2.21, "PBE0-D3(BJ)": 2.39, "r²SCAN-D4": 2.68, "B2GP-PLYP-D3(BJ)": 2.15, "CCSD(T)": 2.34}, {"member": "e⁻ + TiCl2(OtBu) → TiCl2 + OtBu⁻", "ωB97M-V": 2.81, "PBE0-D3(BJ)": 2.91, "r²SCAN-D4": 3.03, "B2GP-PLYP-D3(BJ)": 2.99}, {"member": "e⁻ + TiCl3(OtBu) → TiCl3 + OtBu⁻", "ωB97M-V": 2.25, "PBE0-D3(BJ)": 2.43, "r²SCAN-D4": 2.65, "B2GP-PLYP-D3(BJ)": 2.72}], "agreement": {"margin": 0.05, "all methods": {"on_each_member's_sign": {"agree": 3, "disagree": 0}, "on_each_pair's_order": {"agree": 2, "disagree": 0, "too_close_to_tell": 1}}, "PBE0-D3(BJ) against ωB97M-V": {"on_each_member's_sign": {"agree": 3, "disagree": 0}, "on_each_pair's_order": {"agree": 2, "disagree": 0, "too_close_to_tell": 1}, "mean_difference": 0.153, "mean_absolute_difference_as_percent_of_the_mean_size": 6.3, "mean_absolute_difference_in_changes_between_members_as_percent_of_their_mean_size": 13.3}, "r²SCAN-D4 against ωB97M-V": {"on_each_member's_sign": {"agree": 3, "disagree": 0}, "on_each_pair's_order": {"agree": 2, "disagree": 0, "too_close_to_tell": 1}, "mean_difference": 0.363, "mean_absolute_difference_as_percent_of_the_mean_size": 15.0, "mean_absolute_difference_in_changes_between_members_as_percent_of_their_mean_size": 41.7}, "B2GP-PLYP-D3(BJ) against ωB97M-V": {"on_each_member's_sign": {"agree": 3, "disagree": 0}, "on_each_pair's_order": {"agree": 2, "disagree": 0, "too_close_to_tell": 1}, "mean_difference": 0.197, "mean_absolute_difference_as_percent_of_the_mean_size": 9.8, "mean_absolute_difference_in_changes_between_members_as_percent_of_their_mean_size": 88.3}}}, {"quantity": "the threshold at 0 K of dissociative ionisation, in eV", "methods_and_checks": ["A threshold is the least energy that an electron has to bring for the parts at rest, with no barrier or resonance calculated, and a negative one means that the step gives out energy. Single points in PySCF, in a triple-zeta basis with diffuse functions (quadruple zeta for CCSD(T)), on ωB97X-D3(BJ) structures, with a shared spin–orbit shift and, unless the value is vertical, zero-point energy. A member may never have been made. Each ion has the lowest form that any start reached. Other isomers weren't searched for, and may lie lower. The check that follows covers only the members that are marked as within it. On 16 measured thresholds of dissociative ionisation (of halomethanes, three hydrides and three carbonyls), ωB97M-V is off by a mean of 0.25 eV (2.1%), which passes the limit of 3% that was set beforehand, as do its trends."], "members": [{"member": "e⁻ + Ti(OtBu) → Ti⁺ + OtBu + 2 e⁻", "note": "The methods disagree on the spin of Ti(OtBu): the quartet is lower in PBE0-D3(BJ) and r²SCAN-D4, by up to 0.25 eV. The relaxed Ti(OtBu) is taken as the doublet in every method. ωB97M-V is 0.73 eV from CCSD(T) for this value, so the main value is unsure. Its own record has more doubts.", "ωB97M-V": 10.58, "PBE0-D3(BJ)": 10.47, "r²SCAN-D4": 10.5, "B2GP-PLYP-D3(BJ)": 10.79, "CCSD(T)": 11.31}, {"member": "e⁻ + TiCl3(OtBu) → TiCl3⁺ + OtBu + 2 e⁻", "ωB97M-V": 13.2, "PBE0-D3(BJ)": 13.07, "r²SCAN-D4": 13.03, "B2GP-PLYP-D3(BJ)": 13.3}], "agreement": {"margin": 0.05, "all methods": {"on_each_member's_sign": {"agree": 2, "disagree": 0}, "on_each_pair's_order": {"agree": 1, "disagree": 0}}, "PBE0-D3(BJ) against ωB97M-V": {"on_each_member's_sign": {"agree": 2, "disagree": 0}, "on_each_pair's_order": {"agree": 1, "disagree": 0}, "mean_difference": -0.12, "mean_absolute_difference_as_percent_of_the_mean_size": 1.0, "mean_absolute_difference_in_changes_between_members_as_percent_of_their_mean_size": 0.8}, "r²SCAN-D4 against ωB97M-V": {"on_each_member's_sign": {"agree": 2, "disagree": 0}, "on_each_pair's_order": {"agree": 1, "disagree": 0}, "mean_difference": -0.125, "mean_absolute_difference_as_percent_of_the_mean_size": 1.1, "mean_absolute_difference_in_changes_between_members_as_percent_of_their_mean_size": 3.4}, "B2GP-PLYP-D3(BJ) against ωB97M-V": {"on_each_member's_sign": {"agree": 2, "disagree": 0}, "on_each_pair's_order": {"agree": 1, "disagree": 0}, "mean_difference": 0.155, "mean_absolute_difference_as_percent_of_the_mean_size": 1.3, "mean_absolute_difference_in_changes_between_members_as_percent_of_their_mean_size": 4.2}}}, {"quantity": "the threshold at 0 K of dissociative attachment, with the electron on what remains, in eV", "methods_and_checks": ["A threshold is the least energy that an electron has to bring for the parts at rest, with no barrier or resonance calculated, and a negative one means that the step gives out energy. Single points in PySCF, in a triple-zeta basis with diffuse functions (quadruple zeta for CCSD(T)), on ωB97X-D3(BJ) structures, with a shared spin–orbit shift and, unless the value is vertical, zero-point energy. A member may never have been made. Each ion has the lowest form that any start reached. Other isomers weren't searched for, and may lie lower. Thresholds of attachment aren't checked against measurements."], "members": [{"member": "e⁻ + Ti(OtBu) → Ti⁻ + OtBu", "note": "The methods disagree on the spin of Ti(OtBu): the quartet is lower in PBE0-D3(BJ) and r²SCAN-D4, by up to 0.25 eV. The relaxed Ti(OtBu) is taken as the doublet in every method. ωB97M-V is 0.40 eV from CCSD(T) for this value, so the main value is unsure. Its own record has more doubts.", "ωB97M-V": 3.93, "PBE0-D3(BJ)": 3.67, "r²SCAN-D4": 3.56, "B2GP-PLYP-D3(BJ)": 4.09, "CCSD(T)": 4.33}, {"member": "e⁻ + TiCl3(OtBu) → TiCl3⁻ + OtBu", "ωB97M-V": 1.85, "PBE0-D3(BJ)": 2.06, "r²SCAN-D4": 2.53, "B2GP-PLYP-D3(BJ)": 2.54}], "agreement": {"margin": 0.05, "all methods": {"on_each_member's_sign": {"agree": 2, "disagree": 0}, "on_each_pair's_order": {"agree": 1, "disagree": 0}}, "PBE0-D3(BJ) against ωB97M-V": {"on_each_member's_sign": {"agree": 2, "disagree": 0}, "on_each_pair's_order": {"agree": 1, "disagree": 0}, "mean_difference": -0.025, "mean_absolute_difference_as_percent_of_the_mean_size": 8.1, "mean_absolute_difference_in_changes_between_members_as_percent_of_their_mean_size": 22.6}, "r²SCAN-D4 against ωB97M-V": {"on_each_member's_sign": {"agree": 2, "disagree": 0}, "on_each_pair's_order": {"agree": 1, "disagree": 0}, "mean_difference": 0.155, "mean_absolute_difference_as_percent_of_the_mean_size": 18.2, "mean_absolute_difference_in_changes_between_members_as_percent_of_their_mean_size": 50.5}, "B2GP-PLYP-D3(BJ) against ωB97M-V": {"on_each_member's_sign": {"agree": 2, "disagree": 0}, "on_each_pair's_order": {"agree": 1, "disagree": 0}, "mean_difference": 0.425, "mean_absolute_difference_as_percent_of_the_mean_size": 14.7, "mean_absolute_difference_in_changes_between_members_as_percent_of_their_mean_size": 25.5}}}]}